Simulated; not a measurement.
{"formula": "K2S", "space_group": "Fm-3m", "property": "the gap and the moments in a hybrid functional", "method": {"name": "a hybrid functional, starting from the crystal as relaxed in r²SCAN+rVV10", "program": "dft", "settings": {"hybrid": "r2SCAN0"}, "run_in": "r²SCAN0", "as_run": ["The DFT code calculated the crystal as relaxed in r²SCAN+rVV10, with no atom moved, in r²SCAN0, which has 25% exact exchange at every range, with the rest of exchange and correlation from r²SCAN."], "in_general": "Bands and any moments are made self-consistent in the hybrid from the ground state's magnetic order, with atoms held and without spin–orbit coupling. The less a crystal screens, the more exact exchange it needs. In our tests against 125 nonmagnetic solids' measured gaps, HSE06 was mostly nearer where PBE0 gave under 5 eV, which averaged 0.5 too wide. PBE0 was nearer above. Beyond 6.5 eV both fell short. The DFT code gives the levels and the moments, and our own scripts find the band edges among them."}, "notes": ["The DFT code calculated the crystal as relaxed in r²SCAN+rVV10, with no atom moved, in r²SCAN0, which has 25% exact exchange at every range, with the rest of exchange and correlation from r²SCAN."], "structure": {"cell": {"a": 7.358}, "sites": [["K", "8c", 0.25, 0.25, 0.25], ["S", "4a", 0, 0, 0]], "relaxed_in": "r²SCAN+rVV10", "starting_structure": "a measured one from the Crystallography Open Database"}, "values": {"band_gap_by_r²SCAN0_in_eV": 4.22}, "notes_on_the_results": {"notes": ["Band gap (r²SCAN0): 4.22 eV, indirect, from X to Γ. The least direct gap is 4.43 eV, at Γ. r²SCAN+rVV10's own gap is 2.69 eV, and its least direct gap is 2.91 eV."]}, "run_times": {"this_calculation": ["r²SCAN0 single point with band energies (3 atoms, 5×5×5 k-mesh, bands at 3 k-points): 7 s on 16 vCPUs (Intel Xeon)."]}}